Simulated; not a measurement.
{"formula": "Ni(NH3)2C2O4", "space_group": "C2/c", "property": "refractive index and optical absorption", "method": {"name": "r²SCAN+U+rVV10 by independent particles, moved to HSE06's gap, without excitons, local fields, phonons or spin–orbit coupling", "program": "dft", "known_error": "We have no test on magnets, and in our tests on 54 other crystals with direct gaps over 1.2 eV, it missed the refractive index measured below the gap by 3% on average."}, "notes": ["In a magnet one shift for all transitions is crude, and those within an ion's own shell, which colour many such crystals, are missing. Local fields would lower the index and the absorption most for light polarised perpendicular to its chains.", "The onsets share the error of HSE06's gap. In our tests on 44 magnetic insulators of 3d metals, HSE06 missed the measured gap, mostly an edge of absorption, by 0.7 eV on average, and was usually too wide.", "Coordinates of k are in the reciprocal axes of the conventional cell.", "The remaining notes are on the crystal's structure and ground state.", "In our tests on oxides of divalent Mn or Ni, the gap in r²SCAN with a U was mostly too narrow, by up to 1.8 eV.", "r²SCAN+U+rVV10 can choose the wrong magnetic order, or give one to a crystal that really has none."], "caution": "The crystal's structure or ground state is in some doubt; see the notes after the results.", "values": {"refractive_index_at_long_wavelengths": 1.57, "electronic_permittivity": 2.46, "refractive_index_at_589_nm": 1.59, "refractive_index_at_589_nm_by_polarisation": {"at 22° from a": 1.51, "along b": 1.6, "at 16° from c": 1.64}, "birefringence_at_long_wavelengths": 0.12, "birefringence_at_589_nm": 0.13, "abbe_number": 44, "onset_of_direct_absorption_at_1_per_μm_eV": 4.48, "onset_above_band_gap_eV": 0.18, "onset_of_direct_absorption_at_10_per_μm_eV": 5.61, "direct_absorption_at_589_nm_per_μm": 0, "efficiency_of_an_ideal_solar_cell_0.5_μm_thick_by_direct_absorption_percent": 0.0}, "structure": {"cell": {"a": 13.055, "b": 6.725, "c": 8.651, "beta": 128.77}, "sites": [["Ni", "4e", 0, 0.2431, 0.25], ["C", "8f", 0.0589, 0.0587, 0.5893], ["O", "8f", 0.0932, 0.2128, 0.549], ["O", "8f", 0.1116, -0.0068, 0.7592], ["N", "8f", 0.1409, 0.441, 0.3093], ["H", "8f", 0.1126, 0.4422, 0.7151], ["H", "8f", 0.1941, 0.5013, 0.9487], ["H", "8f", 0.2084, 0.3636, 0.31]], "relaxed_in": "r²SCAN+U+rVV10 (U = 2.4 eV on Ni)", "starting_structure": "a measured one from the Crystallography Open Database"}, "ground_state": {"method": "r²SCAN+U+rVV10", "program": "dft", "energy_above_hull_meV_per_atom": 37, "magnetic_order": "antiferromagnetic"}, "notes_on_the_results": {"notes": ["Every transition is moved up by 1.25 eV, which makes the least direct gap 4.45 eV, as in HSE06. The band gap in HSE06 is 4.31 eV, and without phonons nothing is absorbed between the two.", "The transition across r²SCAN+U+rVV10's least direct gap, at a point near k = (0.59, 0, −0.15), is forbidden or nearly so: its Kane energy 2|p|²/m is under 0.01 eV. No transition at that point up to 3.0 eV higher has a mean Kane energy of 1 eV.", "Some polarisation reaches 1 per μm at 4.46 eV, and at 5.82 eV all of them do, a spread of 1.36 eV. The first polarisation lies along b and the last perpendicular to the bc plane, 90° apart. In between, the strongest absorption falls back to 0.32 per μm, at 5.00 eV.", "Up to 11 eV, the mean ε₂, smoothed by 0.1 eV, has 6 peaks, of which the lowest in energy and the most prominent are 1.2 at 6.2 eV, 1.3 at 7.5 eV, 2.3 at 9.4 eV and 1.5 at 10.3 eV.", "The remaining notes are on the crystal's structure and ground state.", "The lowest calculated mixture of competing phases rests on the fitted energy of Ni, with which that metal's compounds are usually off by 0.1 eV for each of its atoms, and seldom by over 0.3. Alloys and other metal-rich compounds of Ni are left out in r²SCAN+U+rVV10, and one of them might lower the mixture."]}, "run_times": {"this_property": ["HSE06 single point with band energies (30 atoms, 3×3×3 k-mesh, bands at 6 k-points, spin-polarised): 68 s on 16 vCPUs (AMD EPYC).", "r²SCAN+U+rVV10 single point with independent-particle optics (30 atoms, 144 k-points, 72-point k-mesh for the optics, 149 bands, k·p interpolation between the k-points, spin-polarised): 70 s on 16 vCPUs (AMD EPYC).", "r²SCAN+U+rVV10 single point with independent-particle optics (30 atoms, 144 k-points, 1 k-point for the optics, 53 empty bands, spin-polarised): 90 s on 16 vCPUs (AMD EPYC).", "Together these used 61 vCPU-minutes."]}}